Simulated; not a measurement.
{"formula": "Sc2HfIr3", "space_group": "Cmmm", "property": "Bader charges", "method": {"name": "r²SCAN, with Bader's analysis of the density", "program": "our DFT code", "known_error": "In our tests on over 100 crystals, our DFT code's and VASP's mean charges of an element differed by 0.01 e in the median, and by about 0.3 e at most, in perchlorates, where our DFT code's match a calculation with all the electrons."}, "notes": ["A Bader charge is not an oxidation state: in a salt it's usually smaller, and in an alloy it also counts how the atoms share the space.", "Our own script averages the atoms' charges, and gives any maximum of the density on a bond between two like atoms of a non-metal or metalloid to those atoms.", "Electrons between the atoms, as in an electride, count as an atom's unless the density has a maximum there.", "The values leave out spin–orbit coupling."], "structure": {"cell": {"a": 4.439, "b": 13.298, "c": 3.434}, "sites": [["Sc", "4i", 0, 0.3314, 0], ["Hf", "2a", 0, 0, 0], ["Ir", "2c", 0.5, 0, 0.5], ["Ir", "4j", 0, 0.1644, 0.5]], "relaxed_in": "r²SCAN", "starting_structure": "a calculated one from the Alexandria database"}, "values": {"mean_charges_e": {"Sc": 1.64, "Hf": 1.8, "Ir": -1.69}, "mean_basin_volumes_Å3": {"Sc": 9.5, "Hf": 12.1, "Ir": 23.4}}, "ground_state": {"method": "r²SCAN", "program": "our DFT code", "energy_above_hull_meV_per_atom": 11, "magnetic_order": "none"}, "run_times": {"this_property": ["Our DFT code, r²SCAN single point with Bader charges (6 atoms, 864 k-points): 27 s on 4 vCPUs (AMD EPYC)."]}}